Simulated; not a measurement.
{"reaction": "[Ru(C₂O₄)(H₂O)₄] + C₂O₄²⁻ ⇌ [Ru(C₂O₄)₂(H₂O)₂]²⁻ + 2 H₂O", "what": "Binding of C₂O₄²⁻, to give Ru(II) with 2 × oxalate, at a net charge of −2", "ligand": {"name": "oxalate", "as_a_neutral_molecule": "C₂H₂O₄", "SMILES_without_its_movable_protons,_and_with_its_donors_numbered": "[O-:1]C(=[O:2])C([O-:3])=[O:4]"}, "about": "An equilibrium in water at 25 °C and infinite dilution, of the sort that decides what wet etches, cleans and polishes dissolve and keep in solution. A complex here has one central atom, and is given in its lowest form found, with whatever number of bound waters that has. Ions and ligands are crossed to fill series, so many of these species would really precipitate, polymerise or react further, or form too slowly to be seen, and none of that is considered.", "series": ["Binding of C₂O₄²⁻, to give M(II) with 2 × oxalate, at a net charge of −2", "Binding of L, with a charge of −2, to give Ru(II) with 2 × L, at a net charge of −2", "Binding of C₂O₄²⁻, to give Ru(II) with n × oxalate, at a net charge of +2 − 2n"], "method": {"solvent": "There are two models of the water, both inside a continuum. The fuller one gives each solute 12 explicit outer waters, beyond any that are bound to its centre. The other has no outer waters. The continuum has no hydrogen bonds, and hydrates small or highly charged ions too weakly, so without outer waters a reaction that neutralises charge is often too favourable by many powers of ten.", "structures": "The learned potential OrbMol-v2, with a cheap continuum and corrections from DFT, searched the number of bound waters, the donors, the protons' places, the shape and the conformation. The lowest forms were then relaxed in B3LYP-D4 by PySCF, in C-PCM water with SMD's radii, with def2-SVP on H to F, def2-TZVP on heavier atoms (less the main groups' f functions), and diffuse functions on N, chalcogens and halogens. They were ranked by their free energy in ωB97M-V, the main method, less 8 kJ/mol for each bound water, which is our estimate of its gain from outer waters. The lowest was given outer waters, as were any close second and any likely form with one or two more bound waters, which may last only among outer ones. The lowest of those was then taken, by that method and the potential's vibrations, or by DFT's own where those were in doubt. It's used in every method. The model with no outer waters uses the form from which that cluster was begun, which needn't be its own lowest. Except under its clusters, a species is described below as it is with no outer waters.", "outer_waters": "The learned potential searched about 250 arrangements of the outer waters on that form, and B3LYP-D4 relaxed the whole of the likeliest cluster in which the solute keeps its protons and ligands. Its vibrations are from one-sided differences of DFT's forces, less the potential's estimate of their anharmonic error. A solute X has the chemical potential of X(H₂O)₁₂, less that of (H₂O)₁₂ at a twelfth of the liquid's concentration. One minimum so stands for the liquid's many arrangements. Bound waters may come off as it relaxes, which leaves more than 12 outer ones, and those further ones are subtracted at water's own chemical potential. The solute's conformation isn't searched again among the waters, so it may keep an inner hydrogen bond that they would really open. A free ligand, or an ion with only water's ligands, usually has the mean of two or three independent searches. Any CCSD(T) value with outer waters is ωB97M-V's, plus what CCSD(T) changes in the reaction without them, in which each proton is for this counted as H₃O⁺ less H₂O. There is none if a species has another form among the waters.", "free_energies": "All methods share the terms for nuclear motion: a rigid rotor with B3LYP-D4's unscaled harmonic vibrations, from differences of its forces, with Grimme's free-rotor entropy for modes under about 100 cm⁻¹. Small imaginary wavenumbers, which waters' nearly free turns often give, count as real. The terms include the spin's multiplicity and the symmetry number, which for a complex and its clusters is that of its donors on the nearest ideal polyhedron, halved if it's chiral and its ligand isn't. A linear complex has the whole molecule's, if that is larger. Other forms, conformers and orbital degeneracy aren't counted. Solutes are at 1 mol/L, and water is the pure liquid.", "stand_ins": "So it searched again, with a closed-shell element standing in for the centre, for the forms and outer waters of [Ru(C₂O₄)₂(H₂O)₂]²⁻. DFT relaxed both results with the real element, and the second was taken if it was clearly lower or a new form.", "energies": "Final energies are single points by PySCF, in the def2-TZVPD basis with density fitting, in SMD's continuum of water at 25 °C, with SMD18's radii for Br and I and at least 2 Å for each metal. Elements past Kr have def2's scalar-relativistic core potentials, and there is no other relativity, no spin–orbit coupling and no counterpoise correction. The second continuum is C-PCM, with 1.2 times the van der Waals radii (1.32 Å for H, and at least 2.4 Å for metals) and no surface tensions. The values in a vacuum are on the same structures. There most ions with two or more negative charges don't bind their last electrons, which only the basis holds in. CCSD(T) is a composite estimate of its basis limit in a vacuum, with ωB97M-V's solvation energy added: Hartree–Fock in quadruple zeta, MP2's correlation extrapolated from triple and quadruple zeta (both by PySCF), and Psi4's DLPNO-CCSD(T) less its local MP2 in triple zeta, with its normal cut-offs, but for a tight one on pairs and looser ones on triples. The bases are jun-cc-pV(n+d)Z for H, B to F and Al to Cl, cc-pwCVnZ for the d block, and aug-cc-pwCVnZ less its highest diffuse shell for the heavier p block, with core potentials from Cu on. The d block's outer cores and the heavier p block's d shells are correlated, and other cores are frozen. On 14 small reactions of ours, the local approximation was 0.014 eV (0.6% of their mean size) from canonical CCSD(T) on average, and at most 0.04 eV (3%), and bound every complex a little too weakly. ", "water": "With outer waters, a water molecule's chemical potential is the step from (H₂O)₁₂ to (H₂O)₁₃, by the means of about 16 searches of each. Without them, it's that of one molecule in the continuum, at 55.34 mol/L.", "properties": "Charges, spins and Wiberg's bond orders are of ωB97M-V's orbitals in SMD, in intrinsic atomic orbitals that are built on the free atoms' Hartree–Fock orbitals. The frontier levels are that calculation's too, where the lowest empty one is often a diffuse state, and the dipole is about the centre of mass.", "tests": "Of 464 species that were searched again with twice the starts, 13 came out over 14 kJ/mol lower with outer waters, which is 2.5 powers of ten in a constant, and 13 as much higher. The largest fall was 25 kJ/mol. Of 925 searches of outer waters on ions that had several, 1 ended over 25 kJ/mol above their middle one, or the lower of two. Such a stray is left out, but wouldn't be noticed in a complex with a ligand, which nearly always has only one. In 189 reactions with no outer waters, ωB97M-V/def2-QZVPPD was 2.9 kJ/mol from the main method on average (4.2% of their free energies' mean size). In 189 reactions with no outer waters, ωB97M-V by Psi4 was 0.9 kJ/mol from the main method on average (1.3% of their free energies' mean size).", "runs": "The runs below include those on rival forms, whose warnings needn't apply to the forms that are used."}, "results": [{"model": "with 12 outer waters", "equation": "[Ru(C₂O₄)(H₂O)₄] + C₂O₄²⁻ ⇌ [Ru(C₂O₄)₂(H₂O)₂]²⁻ + 2 H₂O", "known_error": "Against 553 binding constants that were measured, or follow from measured constants, ωB97M-V's values with 12 outer waters were 2.5 powers of ten off on average (50% of their mean size), with a mean error of +1.8. The other methods' average misses were: PBE0-D3(BJ) 3.3, r²SCAN-D4 2.9, CCSD(T) 2.5 (on 131). Between like-charged cases that differ only in the ion or the ligand, the 2741 changes were off by 67% of their measured mean size, and 92% of the 1754 of a power of ten or more had the right sign. Within one oxidation state, the 2708 changes were off by 67% of their measured mean size, and 92% of the 1736 of a power of ten or more had the right sign. The check of ωB97M-V, whose marks were 2 powers of ten, 50% and 85%, was missed. For the 172 with a ligand that we class, like this one, as binding by two donors, the mean error was +2.3, with a standard deviation of 1.8. For the 9 with this case's charges, the mean error was +1.2, with a standard deviation of 2.5. For the 9 with this ligand, the mean error was +1.9, with a standard deviation of 1.5. Too few have this ion to give an error for those.", "scatter": "Independent searches of one solute's outer waters scatter by about 6 kJ/mol, which here is a standard deviation of about 1.5 in the value.", "log₁₀ K of binding": {"ωB97M-V": 4.5, "PBE0-D3(BJ)": 4.2, "r²SCAN-D4": 5.6, "CCSD(T)": 5.5}, "agreement": "The 4 methods agree in sign, and span 1.4, or 31% of ωB97M-V's value. They share the structures and the model of the water, whose errors aren't in that spread."}, {"model": "with no outer waters", "equation": "[Ru(C₂O₄)(H₂O)₄] + C₂O₄²⁻ ⇌ [Ru(C₂O₄)₂(H₂O)₂]²⁻ + 2 H₂O", "known_error": "Against 553 binding constants that were measured, or follow from measured constants, ωB97M-V's values with no outer waters were 9.3 powers of ten off on average (185% of their mean size), with a mean error of +9.3. The other methods' average misses were: PBE0-D3(BJ) 10.0, r²SCAN-D4 10.1, LC-ωPBE-D3(BJ) 10.4, CCSD(T) 9.1 (on 188). Between like-charged cases that differ only in the ion or the ligand, the 2741 changes were off by 121% of their measured mean size, and 93% of the 1754 of a power of ten or more had the right sign. Within one oxidation state, the 2708 changes were off by 120% of their measured mean size, and 93% of the 1736 of a power of ten or more had the right sign. The check of ωB97M-V, whose marks were 2 powers of ten, 50% and 85%, was missed. For the 172 with a ligand that we class, like this one, as binding by two donors, the mean error was +9.8, with a standard deviation of 4.6. For the 9 with this case's charges, the mean error was +9.2, with a standard deviation of 4.6. For the 9 with this ligand, the mean error was +8.8, with a standard deviation of 1.9. Too few have this ion to give an error for those.", "log₁₀ K of binding": {"ωB97M-V": 11.2, "PBE0-D3(BJ)": 11.0, "r²SCAN-D4": 13.2, "LC-ωPBE-D3(BJ)": 10.7, "CCSD(T)": 12.2}, "agreement": "The 5 methods agree in sign, and span 2.5, or 22% of ωB97M-V's value. They share the structures and the model of the water, whose errors aren't in that spread.", "in_another_continuum": {"ωB97M-V in C-PCM": 14.8}}], "free_energy's_parts_kJ_per_mol": {"ωB97M-V energy in a vacuum": -353.0, "ωB97M-V SMD solvation": 300.2, "B3LYP-D4 nuclear motion, with spin and symmetry": -10.9, "total with no outer waters": -63.7, "ωB97M-V change to the model with outer waters": 38.1, "total with 12 outer waters": -25.5}, "species": [{"species": "[Ru(C₂O₄)(H₂O)₄]", "spin": "singlet", "spins_tried": ["singlet"], "coordination_number": 6, "shape": "octahedral", "opposite_each_other": ["H₂O and H₂O", "H₂O and carboxyl O of C₂O₄", "H₂O and carboxyl O of C₂O₄"], "bonds_to_the_centre": [{"donor": "carboxyl O of C₂O₄", "B3LYP-D4_lengths_Å": [2.077, 2.079], "ωB97M-V_bond_orders": [0.37, 0.36]}, {"donor": "H₂O", "B3LYP-D4_lengths_Å": [2.14, 2.145, 2.168, 2.171], "ωB97M-V_bond_orders": [0.28, 0.28, 0.25, 0.25]}], "ωB97M-V_charges_e": {"Ru": 0.9, "C₂O₄": -1.53, "H₂O, on average": 0.16}, "most_positive_proton": {"on": "O", "ωB97M-V_charge_e": 0.435, "B3LYP-D4_bond_length_Å": 0.971}, "ωB97M-V_levels_eV": {"highest filled": -7.756, "lowest empty": 0.543}, "ωB97M-V_dipole_D": 26.78, "ωB97M-V_SMD_solvation_energy_kJ_per_mol": -318.9, "CCSD_T1_diagnostic": 0.0176, "B3LYP-D4_zero_point_energy_kJ_per_mol": 333.9, "symmetry_number": 2, "searched": {"relaxations by the learned potential": 660, "constitutions ranked by DFT": 44, "forms that DFT began to relax": 11}, "other_forms": [{"form": "[Ru(C₂O₄)(H₂O)₅]", "spin": "singlet", "shape": "octahedral", "donors": {"carboxyl O of C₂O₄": 1, "H₂O": 5}, "free_energy_above_it_with_no_outer_waters_kJ_per_mol": {"ωB97M-V": 33.3, "PBE0-D3(BJ)": 32.2, "r²SCAN-D4": 33.2, "LC-ωPBE-D3(BJ)": 37.2}}], "its_clusters_with_outer_waters": [{"hydrogen_bonds_given_to_the_outer_waters": 8, "hydrogen_bonds_taken_from_them": 5, "ωB97M-V_charge_on_them_e": 0.18, "B3LYP-D4_bonds_to_the_centre_Å": {"carboxyl O of C₂O₄": [2.086, 2.087], "H₂O": [2.144, 2.15, 2.163, 2.165]}, "ωB97M-V_chemical_potential_less_that_with_no_outer_waters_kJ_per_mol": -24.9}]}, {"species": "C₂O₄²⁻", "spin": "singlet", "ωB97M-V_most_negative_donor's_charge_e": -0.78, "ωB97M-V_levels_eV": {"highest filled": -8.676, "lowest empty": 1.176}, "ωB97M-V_dipole_D": 0.0, "ωB97M-V_SMD_solvation_energy_kJ_per_mol": -932.7, "CCSD_T1_diagnostic": 0.0196, "B3LYP-D4_zero_point_energy_kJ_per_mol": 61.3, "symmetry_number": 4, "searched": {"relaxations by the learned potential": 176, "constitutions ranked by DFT": 1, "forms that DFT began to relax": 2}, "its_clusters_with_outer_waters": [{"hydrogen_bonds_given_to_the_outer_waters": 0, "hydrogen_bonds_taken_from_them": 8, "ωB97M-V_charge_on_them_e": -0.58, "ωB97M-V_chemical_potential_less_that_with_no_outer_waters_kJ_per_mol": -24.8}, {"hydrogen_bonds_given_to_the_outer_waters": 0, "hydrogen_bonds_taken_from_them": 8, "ωB97M-V_charge_on_them_e": -0.53, "ωB97M-V_chemical_potential_less_that_with_no_outer_waters_kJ_per_mol": -19.6}, {"hydrogen_bonds_given_to_the_outer_waters": 0, "hydrogen_bonds_taken_from_them": 8, "ωB97M-V_charge_on_them_e": -0.59, "ωB97M-V_chemical_potential_less_that_with_no_outer_waters_kJ_per_mol": -25.5}]}, {"species": "[Ru(C₂O₄)₂(H₂O)₂]²⁻", "spin": "singlet", "spins_tried": ["singlet"], "coordination_number": 6, "shape": "octahedral", "opposite_each_other": ["H₂O and carboxyl O of C₂O₄", "H₂O and carboxyl O of C₂O₄", "carboxyl O of C₂O₄ and carboxyl O of C₂O₄"], "bonds_to_the_centre": [{"donor": "carboxyl O of C₂O₄", "B3LYP-D4_lengths_Å": [2.085, 2.086, 2.105, 2.106], "ωB97M-V_bond_orders": [0.35, 0.35, 0.32, 0.32]}, {"donor": "H₂O", "B3LYP-D4_lengths_Å": [2.172, 2.172], "ωB97M-V_bond_orders": [0.25, 0.25]}], "ωB97M-V_charges_e": {"Ru": 0.85, "C₂O₄, on average": -1.57, "H₂O, on average": 0.15}, "most_positive_proton": {"on": "O", "ωB97M-V_charge_e": 0.431, "B3LYP-D4_bond_length_Å": 0.971}, "ωB97M-V_levels_eV": {"highest filled": -7.246, "lowest empty": 0.797}, "ωB97M-V_dipole_D": 21.56, "ωB97M-V_SMD_solvation_energy_kJ_per_mol": -889.8, "CCSD_T1_diagnostic": 0.0189, "B3LYP-D4_zero_point_energy_kJ_per_mol": 269.8, "symmetry_number": 1.0, "searched": {"relaxations by the learned potential": 616, "constitutions ranked by DFT": 60, "forms that DFT began to relax": 18}, "other_forms": [{"form": "[Ru(C₂O₄)₂(H₂O)₃]²⁻", "spin": "singlet", "shape": "octahedral", "donors": {"carboxyl O of C₂O₄": 3, "H₂O": 3}, "free_energy_above_it_with_no_outer_waters_kJ_per_mol": {"ωB97M-V": 28.7, "PBE0-D3(BJ)": 26.1, "r²SCAN-D4": 30.3, "LC-ωPBE-D3(BJ)": 29.6}}], "B3LYP-D4_harmonic_wavenumbers_cm⁻¹": "37 50 55 61 76 104 118 127 133 180 184 206 213 254 297 327 341 346 348 363 366 469 470 509 512 525 536 588 588 652 661 782 784 850 851 904 905 1326 1331 1422 1426 1588 1592 1635 1642 1645 1657 3727 3730 3803 3807", "B3LYP-D4_atoms_Å": "Ru 0.000 0.000 0.000; O -1.895 0.829 -0.396; C -2.863 0.297 0.250; O -4.050 0.652 0.181; C -2.468 -0.895 1.183; O -1.223 -1.189 1.198; O -3.347 -1.478 1.836; O 1.820 -0.987 0.381; C 2.099 -1.939 -0.426; O 3.126 -2.635 -0.384; C 1.028 -2.211 -1.532; O -0.003 -1.455 -1.495; O 1.218 -3.115 -2.361; O 1.166 1.282 -1.310; O 0.093 1.453 1.612; H 2.104 1.025 -1.323; H 1.167 2.215 -1.042; H -0.662 2.065 1.586; H 0.879 2.023 1.584", "its_clusters_with_outer_waters": [{"hydrogen_bonds_given_to_the_outer_waters": 3, "hydrogen_bonds_taken_from_them": 11, "ωB97M-V_charge_on_them_e": -0.44, "B3LYP-D4_bonds_to_the_centre_Å": {"carboxyl O of C₂O₄": [2.083, 2.085, 2.097, 2.098], "H₂O": [2.165, 2.168]}, "ωB97M-V_chemical_potential_less_that_with_no_outer_waters_kJ_per_mol": -28.2}], "the_first_cluster's_B3LYP-D4_atoms_Å": "Ru 0.000 0.000 0.000; O -1.883 0.885 0.261; C -2.637 0.333 1.125; O -3.837 0.622 1.299; C -1.955 -0.767 1.985; O -0.761 -1.057 1.629; O -2.552 -1.283 2.942; O 1.758 -1.113 -0.263; C 1.655 -2.116 -1.042; O 2.590 -2.890 -1.324; C 0.240 -2.348 -1.659; O -0.652 -1.506 -1.283; O 0.056 -3.288 -2.440; O 0.713 1.147 -1.696; O 0.785 1.529 1.317; H 1.591 0.848 -1.987; H 0.817 2.092 -1.413; H 0.800 2.382 0.826; H 1.719 1.286 1.527; O 5.076 -2.260 -0.275; H 5.291 -1.382 -0.622; H 4.181 -2.456 -0.640; O -2.907 -0.643 -2.719; H -2.202 -1.011 -2.144; H -3.519 -0.145 -2.132; O -2.132 3.135 -1.288; H -1.951 2.699 -2.152; H -2.190 2.370 -0.670; O -1.408 1.561 -3.514; H -1.976 0.776 -3.328; H -0.586 1.366 -3.017; O -6.164 -0.885 1.525; H -5.331 -0.375 1.409; H -6.870 -0.233 1.395; O 1.331 -1.269 3.475; H 0.560 -1.261 2.869; H 2.017 -0.776 2.983; O 0.452 3.543 -0.522; H -0.505 3.568 -0.792; H 0.826 4.413 -0.724; O 3.087 0.174 1.726; H 2.899 -0.389 0.941; H 4.037 0.359 1.715; O -4.710 1.047 -1.334; H -4.317 1.890 -1.614; H -4.477 0.986 -0.381; O 2.759 -5.156 -2.907; H 3.687 -5.395 -2.768; H 2.629 -4.346 -2.362; O -0.726 1.737 3.658; H -0.646 0.872 4.086; H -0.199 1.647 2.833; O -5.085 -1.293 4.119; H -5.657 -1.184 3.331; H -4.184 -1.232 3.734"}], "run_times": ["a search by a learned potential (OrbMol-v2, with a cheap continuum), with single points by B3LYP-D4 in C-PCM water in PySCF (22 atoms): 250 s on 16 vCPUs (AMD EPYC).", "relaxation of the likeliest forms by B3LYP-D4 in C-PCM water, in PySCF, 2 runs (22 atoms): 316 to 611 s each on 8 vCPUs (AMD EPYC).", "a search by a learned potential (OrbMol-v2, with a cheap continuum), with single points and forces by B3LYP-D4 in C-PCM water in PySCF, 3 runs (22 to 25 atoms): 353 to 1,011 s each on 16 vCPUs (AMD EPYC, Intel Xeon).", "a search by a learned potential (OrbMol-v2, with a cheap continuum), with single points by B3LYP-D4 in C-PCM water in PySCF, 2 runs (3 to 6 atoms): 18 to 52 s each on 8 vCPUs (AMD EPYC).", "relaxation of the likeliest forms by B3LYP-D4 in C-PCM water, in PySCF, 2 runs (3 to 6 atoms): 17 to 27 s each on 4 vCPUs (AMD EPYC).", "vibrations by B3LYP-D4 in C-PCM water, in PySCF, 2 runs (3 to 6 atoms): 5 to 36 s each on 4 vCPUs (AMD EPYC).", "def2-TZVPD single points in PySCF, in four functionals in SMD water, and in ωB97M-V also in C-PCM and a vacuum, 6 runs (3 to 22 atoms): 11 to 1,044 s each on 4 vCPUs (AMD EPYC, Intel Xeon).", "vibrations by B3LYP-D4 in C-PCM water, in PySCF, 4 runs (19 to 22 atoms): 419 to 850 s each on 16 vCPUs (AMD EPYC, Intel Xeon).", "a search of outer waters by a learned potential (OrbMol-v2, with a cheap continuum), 5 runs (42 to 55 atoms): 415 to 1,497 s each on 32 vCPUs (AMD EPYC, Intel Xeon).", "relaxation with outer waters by B3LYP-D4 in C-PCM water, in PySCF, 6 runs (42 to 55 atoms): 591 to 2,362 s each on 16 vCPUs (AMD EPYC, Intel Xeon).", "vibrations with outer waters by B3LYP-D4 in C-PCM water, in PySCF, 9 runs (42 to 55 atoms): 1,340 to 4,205 s each on 32 vCPUs (AMD EPYC, Intel Xeon).", "def2-TZVPD single points in PySCF, in three functionals in SMD water, 2 runs (55 atoms): 992 to 1,164 s each on 32 vCPUs (AMD EPYC).", "def2-TZVPD single points in PySCF, in three functionals in SMD water, 3 runs (42 atoms): 539 to 714 s each on 16 vCPUs (AMD EPYC).", "relaxation of the likeliest forms by B3LYP-D4 in C-PCM water, in PySCF, 2 runs (25 atoms): 704 to 996 s each on 16 vCPUs (AMD EPYC).", "a search by a learned potential (OrbMol-v2, with a cheap continuum and a closed-shell stand-in for the centre), with single points and forces by B3LYP-D4 in C-PCM water in PySCF (25 atoms): 1,270 s on 16 vCPUs (AMD EPYC).", "def2-TZVPD single points in PySCF, in four functionals in SMD water, and in ωB97M-V also in C-PCM and a vacuum, 4 runs (19 to 25 atoms): 552 to 1,300 s each on 8 vCPUs (AMD EPYC, Intel Xeon).", "a search of outer waters by a learned potential (OrbMol-v2, with a cheap continuum), with a closed-shell stand-in for the centre (55 atoms): 1,663 s on 32 vCPUs (AMD EPYC)."]}